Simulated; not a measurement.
{"series": "About 12 foreign atoms per nm² between two crystals of C54 TiSi2(001)", "what_changes": "their element", "about": "These values are gathered from the members' own records, and the series may have further members that aren't given here. A pair of members is compared in the methods that have both. The methods disagree on it if two put it in opposite orders, each by more than any stated margin, and it's otherwise too close to tell if one is within that margin. Signs are counted likewise. A percentage is null where the mean size is within the margin. Agreement between methods doesn't show that they're right.", "quantities": [{"quantity": "the specific resistance at 300 K, in fΩ m²", "methods_and_checks": ["Landauer transmission at zero bias between perfect leads, by plane-wave DFT, with every method on one structure. The value is 1/G − (1/G₁ + 1/G₂)/2, where G₁ and G₂ are the ballistic conductances of the two leads alone. A join with foreign atoms is in the lowest form that was found with the conductors' faces free to rearrange, and not as a process would leave it. Leads of one conductor are aligned or twinned, so their clean join has no ordinary grain boundary and little or no resistance, whereas two conductors' has its own. Its values can differ twofold between nearly tied forms, or between repeats. This method missed its lab check. On sharp joins of 27 pairs of elemental metals, the main method differed from the resistances measured in cold, mostly sputtered multilayers by a factor of 1.8 on average, with 16 too high, and several off by over threefold. A magnet counted by a quarter of the sum of its two spins' resistances. Without the 4 pairs that mix most in those samples the mean factor was 1.6. Where two pairs' measurements differ by over 75%, it ordered them rightly 83% of the time. Through a layer of h-BN it was many orders of magnitude under the one measurement, whose transferred sheet may not have been in clean contact. We found no usable measurement for a conducting liner, a residue or a compound's join."], "members": [{"member": "C", "note": "It has 11.9 per nm². From the bottom up, the repeat's layers of atoms around the C are 6 Si + 3 Ti / 6 Si + 3 Ti / 3 C / 3 C / 6 Si + 3 Ti / 1 C / 6 Si + 3 Ti / 6 Si + 3 Ti, with 2.2, 0.9, 0.8, 0.9, 1.1, 1.2 and 2.1 Å between their mean heights. The plane there that the fewest bonds between the leads' atoms cross has 2% as many as in the lower crystal, counting a bond as fading from 2.62 to 2.93 Å. Other forms, in r²SCAN: 2.33 (0.11 J/m² higher).", "r²SCAN": 2.49, "PBEsol": 2.48, "LAK": 2.47}, {"member": "Cl", "note": "It has 11.9 per nm². From the bottom up, the repeat's layers of atoms around the Cl are 6 Si + 3 Ti / 3 Cl + 1 Ti / 1 Cl / 1 Cl / 2 Cl + 1 Ti / 1 Si / 7 Si + 2 Ti, with 2.3, 0.8, 1.6, 0.8, 0.9 and 1.5 Å between their mean heights. One plane there is crossed by no bond of under 2.93 Å between the leads' atoms. Other forms, in r²SCAN: 100 (0.02 J/m² higher) and 94.1 (0.06 J/m² higher).", "r²SCAN": 85.4, "PBEsol": 65.1, "LAK": 99.2}, {"member": "F", "note": "It has 11.9 per nm². From the bottom up, the repeat's layers of atoms around the F are 6 Si + 3 Ti / 2 F + 2 Si + 2 Ti / 5 F + 2 Si (over 1.7 Å) / 6 Si + 3 Ti / 6 Si + 3 Ti, with 2.1, 1.5, 2.5 and 2.1 Å between their mean heights. The plane there that the fewest bonds between the leads' atoms cross has 6% as many as in the lower crystal, counting a bond as fading from 2.62 to 2.93 Å. Other forms, in r²SCAN: 6.32 (0.02 J/m² higher) and 5.11 (0.02 J/m² higher, and with moments of up to 0.3 μB).", "r²SCAN": 16.6, "PBEsol": 13.6, "LAK": 18.8}, {"member": "N", "note": "It has 11.9 per nm². From the bottom up, the repeat's layers of atoms around the N are 6 Si + 3 Ti / 4 Si + 3 Ti + 1 N / 3 N + 2 Si / 3 N / 6 Si + 3 Ti / 6 Si + 3 Ti, with 2.1, 0.8, 1.4, 0.8 and 2.2 Å between their mean heights. The plane there that the fewest bonds between the leads' atoms cross has 19% as many as in the lower crystal, counting a bond as fading from 2.62 to 2.93 Å. Other forms, in r²SCAN: 3.57 (0.00 J/m² higher) and 3.46 (0.04 J/m² higher).", "r²SCAN": 3.51, "PBEsol": 3.4, "LAK": 3.58}], "agreement": {"margin": 0.02, "all methods": {"on_each_member's_sign": {"agree": 4, "disagree": 0}, "on_each_pair's_order": {"agree": 6, "disagree": 0}}, "PBEsol against r²SCAN": {"on_each_member's_sign": {"agree": 4, "disagree": 0}, "on_each_pair's_order": {"agree": 6, "disagree": 0}, "mean_difference": -5.86, "mean_absolute_difference_as_percent_of_the_mean_size": 21.7, "mean_absolute_difference_in_changes_between_members_as_percent_of_their_mean_size": 24.4}, "LAK against r²SCAN": {"on_each_member's_sign": {"agree": 4, "disagree": 0}, "on_each_pair's_order": {"agree": 6, "disagree": 0}, "mean_difference": 4.01, "mean_absolute_difference_as_percent_of_the_mean_size": 14.9, "mean_absolute_difference_in_changes_between_members_as_percent_of_their_mean_size": 16.6}}}, {"quantity": "the least work of separation that was found, with the foreign atoms free to take either face, in J/m²", "methods_and_checks": ["Plane-wave DFT, at 0 K, with the other methods as single points. A join with foreign atoms is in the lowest form that was found with the conductors' faces free to rearrange, and not as a process would leave it. Leads of one conductor are aligned or twinned, so their clean join has no ordinary grain boundary and little or no resistance, whereas two conductors' has its own. Its values can differ twofold between nearly tied forms, or between repeats. The work of separation is the least that was found for a cut at the join, with the foreign atoms free to take any place on either face, so a fast crack may need more. The leads' atoms only relax after each such move, though that can rebuild a face. None comes from or goes to the bulk on parting, so the faces keep any vacancies of the join. Works of adhesion missed our lab check, on 12 similar pairs, nearly all with Cu. Clean cells at 0 K differed from the measurements, most of which were made hot, by 99% of their size on average (10 too high)."], "members": [{"member": "C", "note": "It has 11.9 per nm². From the bottom up, the repeat's layers of atoms around the C are 6 Si + 3 Ti / 6 Si + 3 Ti / 3 C / 3 C / 6 Si + 3 Ti / 1 C / 6 Si + 3 Ti / 6 Si + 3 Ti, with 2.2, 0.9, 0.8, 0.9, 1.1, 1.2 and 2.1 Å between their mean heights. The plane there that the fewest bonds between the leads' atoms cross has 2% as many as in the lower crystal, counting a bond as fading from 2.62 to 2.93 Å. On parting, 1 Si of the leads moved by over 1 Å (up to 1.4), and the work includes whatever that rebuilding gains.", "r²SCAN": 2.56, "PBEsol": 3.07, "RPBE": 2.03}, {"member": "Cl", "note": "It has 11.9 per nm². From the bottom up, the repeat's layers of atoms around the Cl are 6 Si + 3 Ti / 3 Cl + 1 Ti / 1 Cl / 1 Cl / 2 Cl + 1 Ti / 1 Si / 7 Si + 2 Ti, with 2.3, 0.8, 1.6, 0.8, 0.9 and 1.5 Å between their mean heights. One plane there is crossed by no bond of under 2.93 Å between the leads' atoms. A small or negative work, as in RPBE, is unsure, since these methods have no long-range dispersion and only r²SCAN relaxed the gap.", "r²SCAN": 0.24, "PBEsol": 0.24, "RPBE": 0.06}, {"member": "F", "note": "It has 11.9 per nm². From the bottom up, the repeat's layers of atoms around the F are 6 Si + 3 Ti / 2 F + 2 Si + 2 Ti / 5 F + 2 Si (over 1.7 Å) / 6 Si + 3 Ti / 6 Si + 3 Ti, with 2.1, 1.5, 2.5 and 2.1 Å between their mean heights. The plane there that the fewest bonds between the leads' atoms cross has 6% as many as in the lower crystal, counting a bond as fading from 2.62 to 2.93 Å. On parting, 2 Si + 1 Ti of the leads moved by over 1 Å (up to 3.2), and the work includes whatever that rebuilding gains. A small or negative work, as in RPBE, is unsure, since these methods have no long-range dispersion and only r²SCAN relaxed the gap.", "r²SCAN": 0.56, "PBEsol": 0.48}, {"member": "N", "note": "It has 11.9 per nm². From the bottom up, the repeat's layers of atoms around the N are 6 Si + 3 Ti / 4 Si + 3 Ti + 1 N / 3 N + 2 Si / 3 N / 6 Si + 3 Ti / 6 Si + 3 Ti, with 2.1, 0.8, 1.4, 0.8 and 2.2 Å between their mean heights. The plane there that the fewest bonds between the leads' atoms cross has 19% as many as in the lower crystal, counting a bond as fading from 2.62 to 2.93 Å. On parting, 4 Si + 2 Ti of the leads moved by over 1 Å (up to 3.9), and the work includes whatever that rebuilding gains.", "r²SCAN": 1.59, "PBEsol": 1.92, "RPBE": 1.0}]}]}